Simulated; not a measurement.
{"formula": "C12H8CdN8S2", "space_group": "P-1", "property": "refractive index and optical absorption", "method": {"name": "r²SCAN+rVV10 by independent particles, moved to HSE06's gap, without excitons, local fields, phonons or spin–orbit coupling", "program": "dft", "known_error": "In our tests on 54 crystals with direct gaps over 1.2 eV, it missed the refractive index measured below the gap by 3% on average, while Abbe numbers were about a quarter too high, and absorption near the edge was often only half the measured."}, "notes": ["Local fields would lower the index and the absorption most for light polarised perpendicular to its layers. In our tests on four layered semiconductors, that index less the one within the layers was 0.2 to 0.6 too high, so a large birefringence may be half the real one, and a small one many times too small or of the wrong sign.", "Coordinates of k are in the reciprocal axes of the conventional cell.", "The remaining notes are on the crystal's structure and ground state.", "The gap in r²SCAN+rVV10 is typically 20 to 30% too narrow, by our tests."], "structure": {"cell": {"a": 5.491, "b": 7.176, "c": 9.363, "alpha": 94.81, "beta": 102.77, "gamma": 94.49}, "sites": [["Cd", "1a", 0, 0, 0], ["C", "2i", 0.0624, 0.796, 0.4357], ["C", "2i", 0.252, 0.1771, 0.7438], ["C", "2i", 0.3076, 0.3817, 0.4044], ["C", "2i", 0.3489, 0.3765, 0.5558], ["C", "2i", 0.4376, 0.7729, 0.9123], ["C", "2i", 0.459, 0.5065, 0.3486], ["N", "2i", 0.0513, 0.088, 0.7701], ["N", "2i", 0.1499, 0.8949, 0.3439], ["N", "2i", 0.1899, 0.2541, 0.6148], ["N", "2i", 0.3837, 0.1413, 0.107], ["H", "2i", 0.1716, 0.7556, 0.5371], ["H", "2i", 0.1632, 0.2872, 0.3294], ["H", "2i", 0.4407, 0.1859, 0.81], ["H", "2i", 0.4276, 0.5108, 0.2307], ["S", "2i", 0.1883, 0.6554, 0.9389]], "relaxed_in": "r²SCAN+rVV10", "starting_structure": "a measured one from the Crystallography Open Database"}, "values": {"refractive_index_at_long_wavelengths": 1.87, "electronic_permittivity": 3.49, "refractive_index_at_589_nm": 1.92, "refractive_index_at_589_nm_by_polarisation": {"at 33° from b": 1.63, "at 34° from c": 1.85, "at 39° from a": 2.23}, "birefringence_at_long_wavelengths": 0.532, "birefringence_at_589_nm": 0.591, "abbe_number": 23, "onset_of_direct_absorption_at_1_per_μm_eV": 4.55, "onset_above_band_gap_eV": 0.29, "onset_of_direct_absorption_at_10_per_μm_eV": 4.74, "direct_absorption_at_589_nm_per_μm": 0, "efficiency_of_an_ideal_solar_cell_0.5_μm_thick_by_direct_absorption_percent": 0.0}, "ground_state": {"method": "r²SCAN+rVV10", "program": "dft", "energy_above_hull_meV_per_atom": 263, "magnetic_order": "none"}, "notes_on_the_results": {"notes": ["Every transition is moved up by 0.83 eV, which makes the least direct gap 4.29 eV, as in HSE06. The band gap in HSE06 is 4.26 eV, and without phonons nothing is absorbed between the two.", "The transition across r²SCAN+rVV10's least direct gap, at the zone-boundary point k = (0.5, 0, −0.5), is weak: its Kane energy 2|p|²/m is 0.08 eV, as a mean over polarisations. The first transition at that point whose mean Kane energy is 1 eV or more lies 0.76 eV higher.", "Some polarisation reaches 1 per μm at 4.33 eV, and at 4.62 eV all of them do, a spread of 0.28 eV. The first polarisation lies at 32° from a and the last at 27° from b, 31° apart. In between, the strongest absorption falls back to 0.85 per μm, at 4.49 eV.", "Up to 11 eV, the mean ε₂, smoothed, has peaks of 5.0 at 5.1 eV, 5.1 at 6.0 eV and 1.9 at 9.7 eV.", "The onsets share the error of HSE06's gap. In our tests on crystals other than halides to which it gave 4 to 6 eV, HSE06 missed 14 measured band gaps by 0.4 eV on average, nearly always too narrow, and 28 edges of absorption by as much, either way."]}, "run_times": {"this_property": ["HSE06 single point with band energies (31 atoms, 16 k-points, bands at 4 k-points): 25 s on 16 vCPUs (AMD EPYC).", "r²SCAN+rVV10 single point with independent-particle optics, 2 runs (31 atoms, 48 k-points): 23 s (1 k-point for the optics, 46 empty bands) and 2.9 min (82 empty bands) on 16 vCPUs (AMD EPYC).", "Together these used 59 vCPU-minutes."]}}